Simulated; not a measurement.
{"fragment": "SiH3SiH2SiH2", "formula": "Si3H7", "covered_by": "CH3O*, 12 in the cell, or 7.8 a nm²", "face": "NbSi₂(10-12)", "about": "Part of a network of reactions for the thermal atomic layer deposition of NbSi2 on itself. The slab was cut from the crystal at rev-vdW-DF2's lattice (a = 4.810, c = 6.607 Å), and is 7.6 Å thick, with its lowest 52% of atoms held and Si outermost. In rev-vdW-DF2 it had the lowest surface energy, by only 1 to 3%, of 24 endings of 6 low-index faces that aren't polar, each in its smallest cell, at chemical potentials midway between those of the film's equilibria with its two neighbouring solids. In rev-vdW-DF2's tests of this slab with Cl, CO and an adatom, a finer k-mesh than the energies' moved an energy of adsorption by up to 0.006 eV (0.5%), a wider cell (where the site was the same) by 0.01 eV (1.0%), and more held layers by 0.03 eV (2.5%), where the percentages are of those energies' mean size.", "method": "Plane-wave PAW DFT in our DFT code. rev-vdW-DF2 made the structures and vibrations, from starts that learned potentials proposed, and r²SCAN+rVV10, optB88-vdW and RPBE are single points on those structures. optB88-vdW is close kin to rev-vdW-DF2, so their agreement shows little. RPBE has no dispersion, so it binds large fragments too weakly, to the slab and to each other. A star marks what is adsorbed. Energies are electronic, with no zero-point energy unless they say so. PET-MAD ran with D3 dispersion. The slab is Nb27Si60, with its lowest 45 atoms held, in a cell of 1.53 nm² by 27.5 Å, with a dipole correction. Its k-mesh is 2×2 shifted for structures and 3×3 shifted for energies, which are extrapolated from a Gaussian smearing of 0.2 eV. Each energy had a search for lower electronic states. rev-vdW-DF2's also tested for a magnet, and the other methods have spin only where it found one. In a bond or a structure the slab's atoms are marked (s) and the layer's (l), and z is from the slab's highest atom under the layer alone. Atoms count as bonded within 1.22 times the sum of their covalent radii plus 0.1 Å, and hollows of different stacking aren't told apart. Wavenumbers are with the slab held still, so by the reduced mass the stretch of a bond to one of its atoms is too low, by up to about half where that atom is much the lighter. The layer is held still too, so the stretch of a heavy atom's bond to one of its light atoms can be several times too low. The layer's copies are spectators, and whatever the equation names is added to them. Every structure has that same count, which stay whole on the slab but are arranged anew, and its energy is taken against the layer alone, as its own search arranged it, which needn't be the lowest way. What is added can squeeze the spectators into the rest of a small cell, which can cost more than on a wide face at this coverage. Only a metal atom that is added, bare or in a complex, may bond to spectators, and not if one of its ligands is their like. Any other bond to one counts as another species, and so as another step. Whether such a layer would form, or last at a process's temperature, isn't tested here.", "the_layer_alone_in_rev-vdW-DF2": {"copies_by_their_bonds": {"O to 1 Nb and 1 Si": 9, "O to 1 Si": 3}, "it_rebuilds_the_face": "It moves atoms of the slab by up to about 1.1 Å."}, "known_errors": ["Against 9 binding energies of H, O and small molecules on Ru, Rh and Ir, derived from measurements, the mean absolute error was 0.33 eV (29% of the mean size) in rev-vdW-DF2, 0.49 (43%) in r²SCAN+rVV10, 0.33 (29%) in optB88-vdW and 0.29 (25%) in RPBE. In rev-vdW-DF2, all of them were too strong. RPBE's error is mostly that of NH₃ and two alkanes, which it binds too weakly or not at all. In rev-vdW-DF2, 7 differences between them of over 0.2 eV (0.61 on average) were 25% off, and 100% had the right sign. So rev-vdW-DF2 missed our pass mark (0.2 eV and 25%, with differences under 50% off and 85% right in sign). Trends between faces are barely tested. No measured case had a halogen, a precursor or a large ligand, or was on Mo or a compound.", "That check is of clean faces. Among spectators only two values were checked, water's binding among O on Ru and CO's barrier to burning among O on Rh (with 0.44 of a layer, against the measured 0.5), and the mean absolute error was 0.18 eV (20% of the mean size) in rev-vdW-DF2, 0.33 (37%) in r²SCAN+rVV10, 0.18 (21%) in optB88-vdW and 0.27 (30%) in RPBE. These are too few for a pass.", "A lower arrangement may exist. A fragment that is no step's reactant has seldom had such a start.", "Of 161 random states and tops on covered faces, a search twice as long from another seed found one lower by over 0.1 eV for 29 (18%), by 1.12 eV at most, and only a higher one for 25. It found one for 1 of the 2 that had none.", "In 14 random cases with no spin in the narrower cells, VASP's r²SCAN+rVV10 gave the saddles' heights over their two ends within 0.008 eV of this program's on average (1.0% of their mean size), and 0.04 eV at worst."], "search": "The learned potential PET-MAD relaxed 118 starts, and then 96 changes to the lowest. Some were set aside, as it broke up (21 starts); a spectator rose out of contact with the slab (8 starts); one of the slab's atoms left its site (6 starts); it bonded to a spectator (4 starts). Another learned potential relaxed the lowest again. DFT relaxed 5 of the proposed structures.", "reaction": "3 SiH4(g) → SiH3SiH2SiH2* + 2.5 H2(g)", "its_energy_eV": {"covered": {"rev-vdW-DF2": 0.18, "r²SCAN+rVV10": 0.12, "optB88-vdW": 0.34, "RPBE": 1.94, "range": "1.82 eV, 282% of their mean size (0.22 eV without RPBE)", "signs": "agree"}, "clean": {"rev-vdW-DF2": -1.7, "r²SCAN+rVV10": -1.75, "optB88-vdW": -1.41, "RPBE": -0.43}}, "rise_from_the_clean_face_eV": {"rev-vdW-DF2": 1.88, "r²SCAN+rVV10": 1.88, "optB88-vdW": 1.75, "RPBE": 2.37, "range": "0.62 eV, 31% of their mean size (0.13 eV without RPBE)", "signs": "agree"}, "in_rev-vdW-DF2": {"bonded": "Si to 2 Nb and 3 Si; H to 1 Si; H to 1 Nb", "bonded_on_the_clean_face": "Si to 1 Nb and 1 Si; H to 1 Nb (×3); Si to 2 Nb and 1 Si", "bonds_to_the_slab_Å": {"Si1–Nb(s)": [2.6, 2.63], "Si1–Si(s)": [2.7, 2.89, 2.91], "H2–Si(s)": [1.8], "H3–Nb(s)": [1.89]}, "own_bonds_Å": {"Si1–H2": 1.62, "Si1–H3": 1.76, "Si1–Si4": 2.39, "Si4–H5": 1.49, "Si4–H6": 1.51, "Si4–Si7": 2.36, "Si7–H8": 1.5, "Si7–H9": 1.5, "Si7–H10": 1.5}, "bader_charge_e": -0.64, "bader_charges_e": {"Si1": 0.65, "Si4": 1.31, "Si7": 1.84}, "work_function_eV": {"the_layer_alone": 2.75, "with_it": 3.07}, "wavenumbers_cm-1": "67 93 124 147 161 202 230 252 360 374 421 461 497 510 632 704 718 864 914 920 924 930 953 1435 1530 2038 2117 2132 2138 2174", "to_the_nearest_spectators_Å": ["H5–H(l) 1.81", "H6–H(l) 2.05", "H9–H(l) 2.29"], "structure_Å": "Si1 0.00 0.00 0.11; H2 0.94 1.29 0.40; H3 1.17 -1.31 0.20; Si4 -0.01 -0.66 2.41; H5 -0.59 -2.03 2.54; H6 1.45 -0.92 2.75; Si7 -0.67 0.47 4.37; H8 0.49 1.18 4.99; H9 -1.77 1.48 4.22; H10 -1.15 -0.53 5.38; Nb(s) -1.56 -0.16 -1.96; Nb(s) 1.39 -1.33 -1.68; Si(s) -0.89 2.44 -1.19; Si(s) 2.17 1.23 -0.91; Si(s) -0.96 -2.48 -1.02; H(l) -2.10 -2.90 2.05; H(l) 2.85 0.36 1.96; H(l) -2.94 1.99 2.32"}, "doubts": ["Some of these results are doubtful; see the notes after them."], "notes_on_the_results": {"doubts": ["SiH3SiH2SiH2*, with the layer, moves an atom of the slab by about 1.09 Å, so it doesn't simply lie on the face as that was cut.", "In rev-vdW-DF2 2 of 6 starts of SiH3SiH2SiH2* on the clean face didn't stay as they were. The lowest of those became SiH2SiH2* + SiH3*, 0.62 eV below the given state, which may be short-lived."]}, "run_times": ["a search for a fragment's layers with the learned potential PET-MAD (197 atoms): 9,747 s on 16 vCPUs (AMD EPYC).", "anneals by molecular dynamics, and relaxations with a learned potential, and not DFT (147 atoms): 68 s on one shared H100.", "relaxations with a learned potential, and not DFT, 2 runs (147 to 157 atoms): 2 s each on one shared H100.", "rev-vdW-DF2 relaxation of a slab in our DFT code, 10 runs (147 to 157 atoms): 166 to 819 s each on 16 vCPUs (AMD EPYC, Intel Xeon).", "rev-vdW-DF2 single point on a slab in our DFT code, with a search for lower electronic states, 5 runs (147 to 157 atoms): 52 to 639 s each on 16 vCPUs (AMD EPYC, Intel Xeon).", "a search for a fragment's poses with the learned potential PET-MAD (97 atoms): 736 s on 16 vCPUs (AMD EPYC).", "a search for a fragment's poses among spectators with the learned potential PET-MAD (157 atoms): 1,742 s on 16 vCPUs (AMD EPYC).", "r²SCAN+rVV10 single point on a slab in our DFT code, with a search for lower electronic states, 2 runs (147 to 157 atoms): 170 to 303 s each on 16 vCPUs (AMD EPYC, Intel Xeon).", "optB88-vdW single point on a slab in our DFT code, with a search for lower electronic states, 2 runs (147 to 157 atoms): 63 to 87 s each on 16 vCPUs (AMD EPYC, Intel Xeon).", "RPBE single point on a slab in our DFT code, with a search for lower electronic states, 2 runs (147 to 157 atoms): 42 to 59 s each on 16 vCPUs (AMD EPYC).", "rev-vdW-DF2 force constants of an adsorbate by finite differences in our DFT code, 2 runs (157 atoms): 430 to 1,108 s each on 16 vCPUs (AMD EPYC, Intel Xeon)."]}